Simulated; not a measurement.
{"formula": "WIr2Zn2", "space_group": "Cmmm", "property": "optical response and colour of a metal", "method": {"name": "r²SCAN", "program": "dft", "known_error": "In our tests on 21 metals, its reflectance near 633 nm missed the measured one by 4 percentage points in the median, but by 19 to 28 in copper, TiN and AuAl₂, and in an earlier test by 38 in VN."}, "notes": ["The spectrum is that of independent particles, without local fields or spin–orbit coupling. The free electrons' damping isn't calculated, but taken as 0.1 eV. The transitions between bands are smeared by 0.1 eV, and their lifetimes, which would smooth peaks and dips, are left out.", "A reflectance is a flat surface's at normal incidence, and the colour is that of its mirror reflection in daylight. They and ε are means over polarisations. The film is free-standing and has that mean ε, and the sunlight is AM1.5G. The sphere is far smaller than the wavelength, and a value for a range is a mean over photon energy.", "The lowest plasmon is taken as the first energy at which ε₁ rises through zero with an ε₂ under 2, or under 5 if that zero is sharp. The strongest peak of energy loss can lie far higher. Over 8 eV ε₁ often grazes zero, so the plasmon can be many eV wide, and another zero could have counted. Its energy hasn't been tested against measurement."], "values": {"unscreened_plasma_energy_of_free_electrons_eV": 6.16, "least_unscreened_plasma_energy_over_polarisations_eV": 5.35, "polarisation_of_plasmon_and_onset": "along a", "lowest_plasmon_eV": 14.15, "interband_onset_eV": null, "reflectance_percent": {"450 nm": 60, "550 nm": 57, "633 nm": 58, "650 nm": 58}, "permittivity_at_633_nm": {"ε1": -0.81, "ε2": 29}, "interband_ε2": {"0.5 eV": 32, "0.75 eV": 24, "1 eV": 22, "1.25 eV": 30, "1.5 eV": 34, "2 eV": 28, "3 eV": 20, "5 eV": 12}, "plasmonic_quality_−ε1/ε2_at_633_nm": 0.03, "colour_CIELAB": {"L*": 80, "a*": 1, "b*": -2, "C*": 2}, "sunlight_absorbed_by_an_opaque_piece_percent": 38, "daylight_through_a_10_nm_film_percent": 17, "width_of_hyperbolic_range_eV": 0.0, "absorption_of_a_small_sphere_in_water_um2_per_um3": {"400 to 700 nm": 10, "700 to 1350 nm": 4.7}, "mean_interband_ε2_from_800_to_2500_nm": 27}, "structure": {"cell": {"a": 2.802, "b": 18.719, "c": 2.836}, "sites": [["W", "2a", 0, 0, 0], ["Ir", "4j", 0, 0.4028, 0.5], ["Zn", "4i", 0, 0.1903, 0]], "relaxed_in": "r²SCAN", "starting_structure": "a calculated one from the Alexandria database"}, "ground_state": {"method": "r²SCAN", "program": "dft", "energy_above_hull_meV_per_atom": 61, "magnetic_order": "none"}, "notes_on_the_results": {"notes": ["The free electrons' plasma energy is 6.16 eV (6.5 along a, 5.4 along b and 6.5 along c). The plasmon is given for light polarised along a, where the crystal conducts best. That polarisation's ε₁ first rises through zero at 1.24 eV, but with an ε₂ of 23 that is too damped to count as a plasmon. The lowest zero that is sharp, or has little loss, is the plasmon at 14.15 eV.", "Up to 8 eV, the mean ε₂ of the transitions between bands has a local peak of 35 at 1.5 eV. For light polarised along a, the ε₂ of the transitions between bands is already over 1 at 0.3 eV, the lowest energy that is looked at, so no onset is given. A clear window, in which it stays under 1 just above the plasmon, is looked for only where the plasmon lies under 5 eV.", "At 633 nm, by axis, ε is 4.4 + 18i along a, −8.4 + 45i along b and 1.6 + 23i along c. Depending on the polarisation, it reflects 49% along a, 69% along b and 55% along c, a contrast of 20 points.", "The absorption of a small sphere of it in water has no strong, clear peak between 0.5 and 5 eV, but rises to 45 μm² per μm³ by 5 eV. The sphere's plasmon needs ε₁ near −3.5 and a small ε₂.", "From 1.46 eV to 3.17 eV, ε₁ is negative for one polarisation and positive for another, and that is the widest of several such stretches. But to count as hyperbolic it has to be larger in size than ε₂ in both, and no such range is 0.05 eV wide. Within that stretch it comes nearest at 2.42 eV, where ε is 12 + 23i along a, −13 + 26i along b and 4.0 + 22i along c."]}, "run_times": {"this_property": ["r²SCAN single point with independent-particle optics (5 atoms, 810 k-points, 77 bands, k·p interpolation between the k-points): 71 s on 4 vCPUs (AMD EPYC)."]}}